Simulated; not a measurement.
{"formula": "WRuAl", "space_group": "Cmcm", "property": "Mössbauer parameters", "of": {"nucleus": "99Ru"}, "method": {"name": "r²SCAN", "program": "dft", "known_error": "In our tests its isomer shifts missed 11 measured ones by 0.06 mm/s on average, of a range of 1.9."}, "notes": ["The parameters are for atoms at rest. Velocities are for the γ ray of 89.4 keV. The coupling is eQVzz, for the excited level's tabulated quadrupole moment Q of +231 mb (Stone, IAEA, INDC(NDS)-0833, 2021).", "The isomer shift is against Ru metal, from the density at the nucleus by a straight line that is fitted to the measured shifts of 11 sites. Four of those are complex ions, which we calculated in salts of our own choice. We haven't compared this nucleus's calculated couplings with measured ones.", "Spin–orbit coupling is left out, which can move the gradients at and beside W. In our tests it moved some heavy elements' by next to nothing, and Bi's in Bi₂Se₃ by over half."], "structure": {"cell": {"a": 3.062, "b": 13.207, "c": 4.245}, "sites": [["W", "4c", 0, 0.2454, 0.25], ["Ru", "4c", 0, 0.5838, 0.25], ["Al", "4c", 0, 0.9217, 0.25]], "relaxed_in": "r²SCAN", "starting_structure": "a calculated one from the Alexandria database"}, "values": {"sites": {"Ru": {"isomer_shift_mm_per_s": -0.33, "quadrupole_coupling_mm_per_s": 0.3, "Vzz_1e21_V_per_m2": 3.86, "asymmetry": 0.55, "Vzz_axis": "along a"}}}, "ground_state": {"method": "r²SCAN", "program": "dft", "energy_above_hull_meV_per_atom": 77, "magnetic_order": "none"}, "notes_on_the_results": {"notes": ["By Löwdin's projections, Ru's d orbitals hold 7.51 electrons, and dxy + dx²−y² − (dxz + dyz)/2 − dz² is +0.03, with z along the axis of Vzz. These counts move charge from anions to cations, so they compare only between sites with like neighbours, and to about 0.03 electron. A positive imbalance makes Vzz more positive, but uneven p orbitals, which aren't counted, often outweigh it."]}, "run_times": {"this_property": ["r²SCAN single point with electric field gradients (6 atoms, 4,800 k-points): 9 s on 16 vCPUs (AMD EPYC).", "r²SCAN single point with electric field gradients (6 atoms, 2,304 k-points): 25 s on 4 vCPUs (AMD EPYC).", "r²SCAN single point (6 atoms, 1,080 k-points): 16 s on 4 vCPUs (AMD EPYC).", "Together these used 5.1 vCPU-minutes."]}}